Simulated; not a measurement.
{"formula": "CsMnPuS3", "space_group": "Cmcm", "property": "phonon spectrum", "method": {"name": "harmonic phonons by finite displacements in r²SCAN+rVV10", "program": "The DFT code for the forces and phonopy 4.13 for the interpolation, with our own scripts for the force constants and sums"}, "notes": ["The force constants are from frozen waves at 6 distinct wavevectors, on a superlattice that is at least 8 Å across.", "The LO–TO splitting is from Born charges and ε∞ found by perturbation theory with PBEsol+U, on the crystal as relaxed in PBEsol+U, with a U of 3.9 eV on Mn and 4 eV on Pu, so the longitudinal modes and the highest frequency are less sure than the rest.", "The optical frequencies at Γ are without the shift of the longitudinal modes.", "The zone's boundary is listed only where a wave doubles the cell.", "The forces are those of its calculated ferrimagnetic order at 0 K.", "The dispersion's lines are in the reciprocal axes of the conventional cell, and run from Γ up to the wave that doubles the primitive cell. A point with * is interpolated, which is least sure for the lowest branches, and can make a real mode imaginary. At ζ = 0 the longitudinal modes have their shift for that direction. On a superlattice under 10 Å across, a low mode with * can be off by half or more, as one was in our test of HfVGe.", "A negative frequency is an imaginary one.", "Wavevectors q are in the reciprocal axes of the conventional cell. After ≡ comes the shortest equivalent one.", "The vibrations are calculated without spin–orbit coupling, which can shift them with such heavy atoms.", "We haven't tested the vibrations of any compound of Np, Pu, Am or Cm against measurement.", "The remaining notes are on the crystal's structure and ground state.", "A partly filled 5f shell has several states in r²SCAN, and a calculation can end in one that is up to 0.1 eV per atom above the lowest, with another gap and another ranking of the magnetic orders.", "r²SCAN puts the filled 5f levels of plutonium too high and the empty ones too low, so the real gap may be much wider than r²SCAN's.", "The ground state's two gaps alone don't show whether spin–orbit coupling has inverted the bands.", "With spin–orbit coupling a gap in r²SCAN+rVV10 is usually too narrow, unless the bands are inverted, so it needn't be nearer the real one than the gap without.", "r²SCAN+rVV10 can choose the wrong magnetic order, or give one to a crystal that really has none."], "caution": "Some of these results are doubtful; see the notes after them.", "values": {"has_imaginary_modes": null, "most_imaginary_frequency_cm-1": null, "most_imaginary_at": null, "highest_frequency_cm-1": null, "optical_frequencies_at_gamma_cm-1": null, "highest_longitudinal_frequency_at_gamma_cm-1": null, "frequencies_at_zone_boundary_cm-1": null, "dispersion_cm-1": null, "density_of_states": null, "mean_frequency_cm-1": null, "zero_point_energy_meV_per_atom": null, "vibrational_entropy_J_per_K_mol_atoms": null, "isochoric_heat_capacity_J_per_K_mol_atoms": null}, "structure": {"cell": {"a": 4.14, "b": 15.112, "c": 10.758}, "sites": [["Cs", "4c", 0, 0.2619, 0.25], ["Mn", "4c", 0, 0.5388, 0.25], ["Pu", "4a", 0, 0, 0], ["S", "4c", 0, 0.9508, 0.25], ["S", "8f", 0, 0.3834, 0.5595]], "relaxed_in": "r²SCAN+rVV10", "starting_structure": "a calculated one from the Alexandria database"}, "ground_state": {"method": "r²SCAN+rVV10", "program": "dft", "energy_above_hull_meV_per_atom": 11, "magnetic_order": "ferrimagnetic"}, "notes_on_the_results": {"notes": ["Harmonic force constants are symmetric, but those from this crystal's frozen waves depart from that by up to 1.4 eV/Å², where under 0.01 is usual. So the waves' forces are unsound, perhaps because the electrons didn't keep one state as the atoms moved, and they don't show whether the crystal would distort. None of the spectrum's numbers counts as a value.", "There are imaginary modes at 2 of the 6 wavevectors that were calculated. The lowest calculated mode is 311i cm⁻¹ at q = (1/2, 1/2, 0). It has 94% of its kinetic energy on S. S moves furthest.", "The sums over the modes don't count as values, since they need every mode to be real. With every imaginary mode, which is 4.2% of all, taken as a real one of the same size, the sums over the zone give a mean frequency of 163 cm⁻¹, a zero-point energy of 30.3 meV per atom, and at 298 K an entropy of 37.0 and a heat capacity of 23.4 J/(K·mol of atoms). The lowest gap in the spectrum runs from 307 to 315 cm⁻¹.", "In a magnet with a gap, an imaginary mode of over half the spectrum's highest frequency may mean that the electrons' calculated state is itself unstable, or nearly so, to another order of charges or orbitals. Its size may then be far off, and it needn't show that the real crystal distorts.", "The remaining notes are on the crystal's structure and ground state.", "The ground state's moments on plutonium are the spins alone, without the orbital moments that spin–orbit coupling brings. The real moments on plutonium, and their order, may be quite different, or they may vanish."], "on_the_method": {"known_error": "This calculation's forces are unsound, so the errors that the method had in our tests don't apply to it."}}, "run_times": {"this_property": ["r²SCAN+rVV10 single point, 34 runs (spin-polarised): from 2.5 min (12 atoms, 192 k-points) to 60 min (24 atoms, 96 k-points) on 16 vCPUs (Intel Xeon), summing to 9.4 h.", "r²SCAN+rVV10 single point, 21 runs (24 atoms, 96 k-points, spin-polarised): 15 to 32 min each on 32 vCPUs, summing to 8.6 h.", "r²SCAN+rVV10 single point, with its SCF unconverged, 10 runs (24 atoms, 96 k-points, spin-polarised): 28 to 60 min each on 16 vCPUs (Intel Xeon), summing to 7.3 h.", "PBEsol+U single point, 5 runs (12 atoms, spin-polarised): from 13 s (20 k-points, light settings) to 71 s (48 k-points) on 4 vCPUs, summing to 3.3 min.", "PBEsol+U single point (12 atoms, 48 k-points, spin-polarised): 3.2 min on 16 vCPUs (Intel Xeon).", "PBEsol+U search for the lowest filling of the orbitals, 2 runs (12 atoms, 10 k-points, spin-polarised, light settings): 15 s to 1.9 min each on 4 vCPUs (Intel Xeon).", "PBEsol+U relaxation (12 atoms, 48 k-points, spin-polarised, 6 steps): 65 s on 16 vCPUs (Intel Xeon).", "PBEsol+U single point with band energies, 2 runs (12 atoms, 120 k-points, spin-polarised): 19 s (bands at 25 k-points) and 26 s (bands at 52 k-points) on 16 vCPUs (Intel Xeon).", "PBEsol+U DFPT permittivity and Born charges with their ground state (12 atoms, 81 k-points, 160-point k-mesh for the field's response in a reduced basis, 384-point k-mesh for the sum of the electric susceptibility, spin-polarised): 2.7 min on 16 vCPUs (AMD EPYC).", "phonopy, phonon spectrum and thermal properties from given force constants (12 atoms): 3 s on 4 vCPUs (AMD EPYC).", "phonopy, phonon density of states from given force constants (12 atoms): 2 s on 4 vCPUs (AMD EPYC).", "phonopy, phonon dispersion from given force constants (12 atoms): 1 s on 4 vCPUs (AMD EPYC).", "Together these used 545 vCPU-hours."]}}